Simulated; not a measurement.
{"formula": "ScPt2Au", "space_group": "I-4m2", "property": "plasma frequency and Fermi velocity", "method": {"name": "r²SCAN", "program": "The DFT code and BoltzTraP2 26.3.1", "known_error": "In our tests on 28 metals, its plasma frequencies missed the measured ones by 13% in the median and were mostly too high, most of all in the magnets Fe and FeSn, at 1.7 and 2.6 times the measured."}, "notes": ["BoltzTraP2 interpolated the bands from 657 irreducible k-points. The sums over the Fermi surface are at 300 K, without spin–orbit coupling. The plasma frequency is Drude's, unscreened. All electrons are taken to have one mean free path λ, which isn't calculated. Correlations that make electrons heavier are left out."], "caution": "The crystal's structure or ground state is in some doubt; see the notes after the results.", "structure": {"cell": {"a": 3.979, "c": 8.338}, "sites": [["Sc", "2a", 0, 0, 0], ["Pt", "2b", 0, 0, 0.5], ["Pt", "2c", 0, 0.5, 0.25], ["Au", "2d", 0, 0.5, 0.75]], "relaxed_in": "r²SCAN", "starting_structure": "a calculated one from the Alexandria database"}, "values": {"plasma_frequency_eV": 3.95, "rms_fermi_velocity_1e5_m_per_s": 6.18, "resistivity_times_mean_free_path_1e-16_ohm_m2": 21.1, "lowest_plasma_frequency_eV": 3.18, "highest_plasma_frequency_eV": 5.17, "resistivity_times_mean_free_path_along_best_axis_1e-16_ohm_m2": 13.3, "resistivity_times_mean_free_path_along_worst_axis_1e-16_ohm_m2": 29.8}, "ground_state": {"method": "r²SCAN", "program": "dft", "energy_above_hull_meV_per_atom": 80, "magnetic_order": "none"}, "notes_on_the_results": {"notes": ["The plasma frequency is 3.18 eV in the ab plane and 5.17 along c, with a root mean square of 3.95. On their own k-mesh, these sums have 0.26 states per eV and atom at the Fermi level.", "The resistivity times λ is 29.8 × 10⁻¹⁶ Ω m² in the ab plane and 13.3 along c, with a harmonic mean of 21.1.", "The remaining notes are on the crystal's structure and ground state.", "Another structure of this formula, one from Alexandria in space group P4/mmm, lies 74 meV per atom below the crystal."]}, "run_times": {"this_property": ["r²SCAN single point with band energies, 5 runs (4 atoms, 800 k-points): from 7 s (bands at 105 k-points) to 14 s (bands at 657 k-points) on 4 vCPUs (AMD EPYC), summing to 55 s.", "BoltzTraP2, band interpolation and Boltzmann transport, 3 runs (4 atoms, 3 bands): from 7 s (278 irreducible k-points) to 14 s (657 irreducible k-points) on 4 vCPUs (AMD EPYC), summing to 29 s.", "Together these used 5.6 vCPU-minutes."]}}